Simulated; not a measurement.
{"formula": "Ca2YNpN4", "space_group": "P2/m", "property": "relaxed structure and formation energy", "method": {"name": "r²SCAN", "program": "dft", "known_error": "On compounds of Pa to Cm in our tests, with or without rVV10, it missed over 50 measured formation enthalpies by 0.07 to 0.08 eV per atom and 147 volumes by 2.2% on average."}, "notes": ["A learned potential took the relaxation's first steps, and DFT finished it. No distortion of lower symmetry was looked for, except any that an order of spins or orbitals brings, so the crystal may be unstable against one.", "The values with spin–orbit coupling rest on a further run, with no atom moved and the spins started along c. All the others leave it out. With Pa to Cm we haven't tested the coupling's effect on the formation energy against measurement, and it can differ much between functionals and between programs.", "The hull is built from a list of measured and predicted phases of these elements, in the same method. Most of those were relaxed by a learned potential and then loosely by DFT, which in a few left the potential's cell as it was.", "In our tests the cohesive energies of 22 transition metals missed by 0.4 eV per atom on average, and a compound carries its elements' errors in proportion.", "In our tests the cohesive energies of Th to Cm missed by up to 1 eV per atom.", "A label such as Ca1 counts that element's sites, in the structure's order.", "Through its 6 N, Ca1 shares edges with 6 Ca, 4 Y and 2 Np, and corners with 6 Np. Through its 6 N, Ca2 shares edges with 6 Ca, 2 Y and 4 Np, and corners with 6 Y. Through its 6 N, Y shares edges with 6 Ca, 2 Y and 4 Np, and corners with 6 Ca. Through its 6 N, Np shares edges with 6 Ca, 4 Y and 2 Np, and corners with 6 Ca.", "The formation energy is relative to fcc Ca, hcp Y (ferromagnetic in r²SCAN, unlike the real metal; the moments lower that metal by about 40 meV per Y atom), α-Np and N₂ molecules.", "Our list of phases has no other structure of this formula, so none was compared.", "A partly filled 5f shell has several states in r²SCAN, and a calculation can end in one that is up to 0.1 eV per atom above the lowest, with another gap and another ranking of the magnetic orders.", "The moments on neptunium are the spins alone, without the orbital moment, which opposes the spin and is usually as large or larger. The real moments on neptunium, and their order, may be quite different, or they may vanish.", "Neptunium has no stable isotope, so this crystal is radioactive.", "r²SCAN can choose the wrong magnetic order, or give one to a crystal that really has none."], "caution": "Some of these results are doubtful; see the notes after them.", "values": {"formation_energy_eV_per_atom": -1.588, "energy_above_hull_meV_per_atom": 8, "cohesive_energy_eV_per_atom": 5.56, "band_gap_eV": 0.33, "gap_is_direct": false, "least_direct_gap_eV": 0.38, "density_g_per_cm3": 6.47, "volume_Å3_per_atom": 14.82, "magnetic_order": "ferromagnetic", "kind_of_order_is_decided_in_this_method": false, "net_moment_μB_per_formula_unit": 2.0, "formation_energy_with_spin_orbit_eV_per_atom": -1.608, "band_gap_with_spin_orbit_eV": 0.35, "dimensions_of_bonding": 3, "is_polar": false, "nearest_neighbours_Å": {"Np–N": 2.15, "Y–N": 2.37, "Ca–N": 2.47}, "neighbours": {"Ca1": "6 N (4 at 2.57 and 2 at 2.68 Å) [CaN₆ octahedron, angles 86 to 94°]", "Ca2": "6 N (2 at 2.47 and 4 at 2.55 Å) [CaN₆ octahedron, angles 82 to 98°]", "Y": "6 N (2 at 2.37 and 4 at 2.44 Å), 4 Np at 3.45 Å, 6 Ca (4 at 3.47 and 2 at 3.49 Å) and 2 Y at 3.51 Å [YN₆ octahedron, angles 82 to 98°]", "Np": "6 N (2 at 2.15 and 4 at 2.39 Å), 4 Y at 3.45 Å, 6 Ca (4 at 3.47 and 2 at 3.49 Å) and 2 Np at 3.51 Å [NpN₆ octahedron, uneven bonds, angles 85 to 95°]", "N1": "1 Np at 2.15 Å, 2 Y at 2.44 Å and 3 Ca (2 at 2.55 and 1 at 2.68 Å)", "N2": "1 Y at 2.37 Å, 2 Np at 2.39 Å and 3 Ca (1 at 2.47 and 2 at 2.57 Å)"}, "shortest_distances_of_other_pairs_Å": {"Ca–Ca": 3.45}, "lowest_mixture_of_other_formulas": [{"formula": "Ca3Y2NpN6", "space_group": "C2/m", "share_of_atoms": 0.75, "formation_energy_eV_per_atom": -1.62, "structure_is_from": "Alexandria"}, {"formula": "CaNpN2", "space_group": "R-3m", "share_of_atoms": 0.25, "formation_energy_eV_per_atom": -1.523, "structure_is_from": "OQMD"}], "energy_above_that_mixture_meV_per_atom": 8}, "structure": {"cell": {"a": 5.943, "b": 3.513, "c": 5.984, "beta": 108.34}, "sites": [["Ca", "1a", 0, 0, 0], ["Ca", "1e", 0.5, 0.5, 0], ["Y", "1f", 0, 0.5, 0.5], ["Np", "1g", 0.5, 0, 0.5], ["N", "2m", 0.2661, 0, 0.7116], ["N", "2n", 0.2633, 0.5, 0.2736]], "relaxed_in": "r²SCAN", "before_relaxation": {"source": "a calculated one from the Alexandria database", "space_group": "P2/m", "cell": {"a": 5.978, "b": 3.504, "c": 6.016, "beta": 108.7}, "sites": [["Ca", "1a", 0, 0, 0], ["Ca", "1e", 0.5, 0.5, 0], ["Y", "1f", 0, 0.5, 0.5], ["Np", "1g", 0.5, 0, 0.5], ["N", "2m", 0.2661, 0, 0.7131], ["N", "2n", 0.2687, 0.5, 0.2783]]}}, "notes_on_the_results": {"notes": ["The magnetic order is undecided, since the lowest states are too close to rank with confidence.", "The gap depends on the order: in r²SCAN and on the same k-points, another state, with opposed spins and no net moment, has a gap that is 0.13 eV wider.", "The band gap is indirect, from Γ to the zone-boundary point k = (0, 0.5, 0.5). Both edges of the gap belong to the majority spin. The least direct gap within one spin lies at Γ. r²SCAN puts the filled 5f levels of neptunium too high and the empty ones too low, so the real gap may be much wider than r²SCAN's. Here k is in the reciprocal axes of the conventional cell.", "Spin–orbit coupling changes the gap by at most a third, and on average narrows the direct gaps by under a third of the least one, so the bands are taken not to be inverted by it."]}, "run_times": {"relaxation_and_ground_state": ["The learned potential PET-OMat, first guess at the structure, which DFT may not use (8 atoms): 11 s on 4 vCPUs (AMD EPYC).", "r²SCAN single point, 8 runs: from 19 s (8 atoms, 144 k-points, light settings) to 46 s (16 atoms, 72 k-points, spin-polarised, light settings) on 4 vCPUs (Intel Xeon), summing to 5.0 min.", "r²SCAN single point, 20 runs (spin-polarised): from 12 s (16 atoms, 80 k-points, light settings) to 3.1 min (32 atoms, 40 k-points, light settings) on 16 vCPUs, summing to 13 min.", "r²SCAN relaxation (8 atoms, 144 k-points, spin-polarised, 7 steps): 63 s on 16 vCPUs (Intel Xeon).", "r²SCAN single point with band energies, 3 runs (8 atoms, 320 k-points, spin-polarised): from 38 s (bands at 21 k-points) to 60 s (bands at 313 k-points) on 16 vCPUs (Intel Xeon), summing to 2.3 min.", "r²SCAN single point with band energies (8 atoms, 120 k-points, bands at 16 k-points, spin-polarised): 69 s on 4 vCPUs (Intel Xeon).", "r²SCAN+SOC single point with band energies, 2 runs (8 atoms, 120 k-points): 79 s (bands at 16 k-points) and 2.0 min (with a search for the band edges over many further k-points) on 16 vCPUs (Intel Xeon).", "Together these used 5.8 vCPU-hours."]}}